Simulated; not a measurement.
{"material": "amorphous Ge₄₀S₂₁Te₂₁Se₁₈", "nominal_atomic_percent": {"Ge": 40.0, "S": 21.0, "Se": 18.0, "Te": 21.0}, "how_its_cells_were_made": "A learned potential (a NEP) cooled 6 melts of about 100 atoms (starting temperature 1200 K) at 0.7 K/ps, under 0.3 GPa, and another, PET-MAD, annealed them. VASP, in r²SCAN+rVV10 without spin, then relaxed each glass's atoms and volume at 0 K. The melts were cooled under a load, which was chosen to bring six trial glasses near their measured densities. So fast a quench leaves more disorder than a real glass has, and the composition may really crystallise or unmix.", "cells": 6, "density": {"method": "The volume that VASP's r²SCAN+rVV10 gave after the learned potential's quench.", "known_error": "It was about 4% under the measured density in 32 chalcogenide glasses and films.", "g_per_cm3": 4.49}, "thermal_conductivity": {"method": "Calculated by the harmonic theory of Allen and Feldman, in r²SCAN+rVV10 without spin, by our plane-wave PAW DFT code. That relaxed each cell's atoms again at its volume, to 0.003 eV/Å, and found its force constants by perturbation theory, at 300 eV and Γ. They were interpolated to 4×4×4 wavevectors, with the long-ranged forces of the Born charges. A mode's diffusivity sums its couplings to the others by the heat flux, and we gave that sum's delta function a Gaussian's standard deviation of 0.43 to 0.44 meV, which is four spacings of the lower half of the modes. The modes have Bose–Einstein statistics, and the structure is frozen at every temperature. Anharmonicity, the long free paths of sound waves, any electrons' heat and a film's interfaces are left out.", "known_error": "It usually reads low, and it failed its check on changes. For about 35 chalcogenide glasses and films at room temperature, it gave a median of about 0.75 of the measured value, and 0.6 to 1.15 for eight in ten. Most bulk selenides read about 0.7, as did Ge₂Sb₂Te₅, the best-measured film, while one laboratory's films and two Te-rich glasses mostly read high. It followed the changes among bulk Ge–Ga–Se glasses, but among like tellurides it did worse than assuming none. Other temperatures are unchecked, and many such glasses soften or crystallise below 600 K.", "numerical_tests": "In tests on about ten chalcogenide cells, another k-point moved the value at 300 K by up to 4%, and the recommended 500 eV by about 1% at most. Leaving out the Born charges' forces lowered it by 2 to 6%. VASP's force constants, with our own sum, gave 7% more in one cell. Twice the atoms moved GeSe₂'s by −1 ± 3%.", "at_300_k_w_per_m_k": 0.172, "its_standard_error_over_the_cells": 0.004, "by_cell_at_300_k_w_per_m_k": {"1": 0.168, "2": 0.174, "3": 0.17, "4": 0.183, "5": 0.18, "6": 0.158}, "thermal_diffusivity_at_300_k_mm2_per_s": 0.126, "by_temperature_w_per_m_k": {"100 K": 0.153, "150 K": 0.164, "200 K": 0.169, "250 K": 0.171, "300 K": 0.172, "400 K": 0.174, "500 K": 0.174, "600 K": 0.175}}, "minimum_thermal_conductivity": {"method": "Cahill and Pohl's formula, for comparison, with the speeds of sound from Voigt's averages of VASP's r²SCAN+rVV10 elastic constants. For those a learned potential proposed how the ions follow a strain.", "known_error": "It reads high. For about 35 chalcogenides, the value at 300 K was a median 1.3 times the measured one, and 1.1 to 2.1 for eight in ten. Such cells' Young's moduli average about 14% under the measured ones, so the speeds are probably a little low.", "longitudinal_and_transverse_speeds_km_per_s": [2.69, 1.48], "at_300_k_w_per_m_k": 0.33, "at_high_temperature_w_per_m_k": 0.34}, "thermodynamics": {"method": "Our harmonic sums over the same r²SCAN+rVV10 modes of our DFT code, at constant volume.", "known_error": "They weren't checked against measurements. They leave out anharmonicity, expansion, the glass transition and the configurational entropy.", "heat_capacity_j_per_g_k": {"100 K": 0.216, "150 K": 0.261, "200 K": 0.284, "250 K": 0.297, "300 K": 0.305, "400 K": 0.313, "500 K": 0.317, "600 K": 0.319}, "vibrational_entropy_at_300_k_j_per_k_and_mole_of_atoms": 39.0, "zero_point_energy_mev_per_atom": 29.3}, "vibrations": {"method": "Our sums over the same harmonic r²SCAN+rVV10 modes and Allen–Feldman diffusivities of our DFT code, with the cells pooled. A participation ratio is 1 where all atoms share a mode's energy equally.", "known_error": "They weren't checked against measurements. In four cells of various glasses, VASP's wavenumbers agreed within about 5 cm⁻¹ (root mean square). So small a cell describes the lowest band poorly, and overstates a localised mode's participation ratio.", "columns": ["per cent of the modes", "their mean diffusivity in mm²/s", "per cent of the conductivity at 300 K", "their mean participation ratio at Γ", "per cent of the infrared intensity at Γ, by the Born charges of every cell"], "by_wavenumber_per_cm": {"0 to 50": [13.2, 0.343, 38.2, 0.36, 2.1], "50 to 100": [25.5, 0.183, 39.3, 0.42, 7.4], "100 to 150": [17.1, 0.091, 12.8, 0.32, 11.6], "150 to 200": [13.0, 0.045, 4.7, 0.19, 14.4], "200 to 250": [10.6, 0.027, 2.2, 0.12, 14.7], "250 to 300": [8.8, 0.026, 1.7, 0.09, 15.5], "300 to 350": [4.6, 0.014, 0.5, 0.05, 13.7], "350 to 400": [6.0, 0.017, 0.7, 0.05, 18.1], "400 to 450": [1.2, 0.004, 0.0, 0.03, 2.5]}}, "dielectric_response": {"method": "Perturbation theory in r²SCAN+rVV10 by our DFT code, on one shifted k-point, with the ions' part from the harmonic modes at Γ. One soft mode can dominate that part in a cell, so these are medians over every cell.", "known_error": "These weren't checked against measurements, and defect levels in a quenched cell's gap can inflate them. In 99 chalcogenide cells the electronic constant was a median 6% above that of a method in VASP, and the static one 9%. In every cell, the program warned that the k-points may be too few for this response.", "electronic_dielectric_constant": 10.3, "static_dielectric_constant": 18.9, "mean_born_charges_e": {"Ge": 2.35, "S": -1.98, "Se": -1.7, "Te": -1.0}}, "run_times": ["r²SCAN+rVV10 relaxation, perturbation theory with a field and Allen–Feldman sums in our DFT code, 6 runs (100 atoms): 757 to 980 s each on 16 vCPUs (AMD EPYC)."]}